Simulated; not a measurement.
{"formula": "PbMg(SO4)2", "space_group": "C2/m", "property": "band gap", "method": {"name": "HSE06, without phonons or spin–orbit coupling, but for the values that name the coupling", "program": "dft", "known_error": "In our tests on 56 compounds of Tl, Pb or Bi, HSE06 without spin–orbit coupling missed the measured gap by 0.5 eV on average, and was usually too wide."}, "notes": ["HSE06's band edges were sought on its k-mesh, at points where the ground state's bands lie at or near their edges, and where its own levels pointed to a narrower gap. So a place that symmetry doesn't fix is usually taken from those bands, and is only rough.", "The change that spin–orbit coupling makes to the gap is from HSE06 made self-consistent with it.", "In our tests on 16 gaps under 4 eV, HSE06 with the coupling was 0.2 eV narrower than measured on average, and it can be 1 eV narrower in an ionic crystal.", "Coordinates of k are in the reciprocal axes of the conventional cell."], "structure": {"cell": {"a": 8.229, "b": 5.221, "c": 7.442, "beta": 93.37}, "sites": [["Pb", "2a", 0, 0, 0], ["Mg", "2c", 0, 0, 0.5], ["S", "4i", 0.3654, 0, 0.7209], ["O", "4i", 0.2363, 0, 0.5795], ["O", "4i", 0.3056, 0, 0.9049], ["O", "8j", 0.031, 0.2679, 0.2965]], "relaxed_in": "r²SCAN", "starting_structure": "a calculated one, made by putting other elements into a structure from the Materials Project or the Crystallography Open Database and relaxing it with the learned potential PET-OMat"}, "values": {"band_gap_eV": 6.23, "gap_type": "indirect", "valence_top_at": "near k = (0, 0.43, 0.5)", "conduction_bottom_at": "zone-boundary point k = (0.5, 0.5, 0)", "least_direct_gap_eV": 6.49, "least_direct_gap_at": "zone-boundary point k = (0.5, 0.5, 0)", "band_gap_with_spin_orbit_eV": 5.45, "least_direct_gap_with_spin_orbit_eV": 5.61}, "ground_state": {"method": "r²SCAN", "program": "dft", "energy_above_hull_meV_per_atom": 0, "band_gap_eV": 5.26, "band_gap_with_spin_orbit_eV": 4.46, "magnetic_order": "none"}, "run_times": {"this_property": ["HSE06 single point with band energies (12 atoms, 36 k-points, bands at 7 k-points): 18 s on 16 vCPUs (AMD EPYC).", "HSE06 single point with band energies (12 atoms, 24 k-points, bands at 3 k-points): 7 s on 16 vCPUs (AMD EPYC).", "HSE06+SOC single point with band energies (12 atoms, 24 k-points, bands at 3 k-points): 68 s on 16 vCPUs (AMD EPYC).", "Together these used 25 vCPU-minutes."]}}